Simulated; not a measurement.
{"formula": "NaLiCrCl6", "space_group": "P312", "property": "Bader charges", "method": {"name": "r²SCAN+U (U = 1 eV on Cr), with Bader's analysis of the density", "program": "our DFT code", "known_error": "In our tests on over 100 crystals, our DFT code's and VASP's mean charges of an element differed by 0.01 e in the median, and by about 0.3 e at most, in perchlorates, where our DFT code's match a calculation with all the electrons."}, "notes": ["A Bader charge is not an oxidation state: in a salt it's usually smaller, and in an alloy it also counts how the atoms share the space.", "Our own script averages the atoms' charges, and gives any maximum of the density on a bond between two like atoms of a non-metal or metalloid to those atoms.", "Electrons between the atoms, as in an electride, count as an atom's unless the density has a maximum there.", "The remaining notes are on the crystal's structure and ground state.", "r²SCAN+U can choose the wrong magnetic order, or give one to a crystal that really has none."], "caution": "The crystal's structure or ground state is in some doubt; see the notes after the results.", "values": {"mean_charges_e": {"Na": 0.89, "Li": 0.91, "Cr": 1.72, "Cl": -0.59}, "mean_basin_volumes_Å3": {"Na": 9.2, "Li": 3.5, "Cr": 8.8, "Cl": 29.6}}, "structure": {"cell": {"a": 6.316, "c": 5.776}, "sites": [["Na", "1a", 0, 0, 0], ["Li", "1d", "1/3", "2/3", 0.5], ["Cr", "1f", "2/3", "1/3", 0.5], ["Cl", "6l", 0.3726, 0.0224, 0.7299]], "relaxed_in": "r²SCAN+U (U = 1 eV on Cr)", "starting_structure": "a calculated one from the Alexandria database"}, "ground_state": {"method": "r²SCAN+U", "program": "our DFT code", "energy_above_hull_meV_per_atom": 88, "magnetic_order": "ferromagnetic"}, "notes_on_the_results": {"notes": ["The remaining notes are on the crystal's structure and ground state.", "The crystal comes out as a metal with its U, which suits insulators: a U favours moments, and an order of charges or orbitals that would open a gap can be missed."]}, "run_times": {"this_property": ["Our DFT code, r²SCAN+U single point with Bader charges (9 atoms, 576 k-points, spin-polarised): 71 s on 16 vCPUs (Intel Xeon)."]}}